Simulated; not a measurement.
{"film": "TiN", "face": "TiN(100)", "precursor": "TiCl4", "co_reactants": ["N2H4"], "about": "A calculated cycle of thermal atomic layer deposition (ALD), in growth on one face of the film itself, so it says nothing of nucleation on another material. Its values are calculated, and use a measurement only where they say so. The precursor and the process may never have been tried, and volatility wasn't calculated. * marks an adsorbed species, (g) a gas and (s) a solid. Formulas show which atoms are joined, and no multiple bonds.", "caveat": "In rev-vdW-DF2's tests of this slab with Cl, CO and an adatom, a finer k-mesh than the energies' moved an energy of adsorption by up to 0.03 eV (1.4%), a wider cell (where the site was the same) by 0.010 eV (0.5%), and more held layers by 0.12 eV (6.2%), where the percentages are of those energies' mean size. Its low work function can bring the program's warning of density in the vacuum, but 7.5 Å more vacuum moved the energies of NH₃, NH₂ and Br by under 0.001 eV (0.1% of their binding). Vibrations are taken on a rigid slab, so by the reduced mass the stretch of a bond to one of its N, other than H's, can be a quarter or more too low.", "series": ["Thermal ALD on TiN(100) with N2H4, in which the metal's precursor changes", "Thermal ALD on TiN(100) from TiCl4, in which the co-reactant changes", "Thermal ALD from TiCl4 and N2H4, in which the film or its face changes"], "conditions": "TiCl4 at 10 Pa for 2 s, then N2H4 at 100 Pa for 10 s, each followed by 5 s in vacuum.", "method": {"slab": "The slab was cut from the crystal at rev-vdW-DF2's lattice (a = 4.230 Å), and is 6.4 Å thick, with its lowest 50% of atoms held and N and Ti outermost. In rev-vdW-DF2 it had the lowest surface energy of 6 endings with the film's own formula, of 6 low-index faces that aren't polar, each in its smallest cell.", "dft": "Plane-wave PAW DFT in our DFT code. Each adsorbed fragment and each step was calculated alone on a slab about 11 to 14 Å wide. Learned potentials proposed poses and paths, and rev-vdW-DF2 gave the structures and the adsorbates' harmonic vibrations. r²SCAN+rVV10, optB88-vdW and RPBE are single points on those. optB88-vdW is close kin to rev-vdW-DF2, so their agreement shows little. RPBE has no dispersion, and can leave a molecule unbound on those structures, which acts as a false barrier to its landing, so its kinetics means little for bulky precursors.", "network": "The steps were listed by rule: the loss of each ligand, the scissions of small fragments, chosen transfers of H and of ligands, and the ways to volatile products. A step outside that list may be faster. A metal complex or silane that any of our cycles doses is taken only in the pose in which it lands, even where a step makes it on the face. Some have a form that is lower by 0.2 to about 2 eV, so such a step can be far too slow. On a nitride the metal can also take one NH3, or a fragment of it, which may have fewer H as ligands leave. It keeps that while its other ligands leave in one assumed order. The metal and its N then join a nitride as at a kink, bare or with one adsorbed O, or in the further run with one halogen, and nitrides can grow in every run. No N bridges two adsorbed metal atoms, and the slab's own N can be bonded to, but leaves only by way of the solid. An amine or a hydrazine gives the metal N only by breaking on the face. For crowding, species with only N, H and the metal count as a co-reactant's, whichever reactant brought their N.", "rates": "Harmonic transition-state theory, on the adsorbates' own modes less a saddle's lowest, with those under 50 cm⁻¹ raised to that, and ideal gases with their full entropy. There's no tunnelling, and equivalent paths count once. Diffusion and a molecule's landing in its adsorbed state are assumed to have no barrier. An atom joins or leaves a solid, with no barrier, as a bare adatom. On a flat face a lone one usually lies well above the solid, so the last ligand may leave more easily at a real step or island. A metal atom can also do so with one of the face's O, as at a kink, and in a further run with one halogen. Either can give etching, which may or may not be real. Where DFT's layers of a compound film's own elements, or of Al or Zn, gather into islands, atoms also pass straight between those and the solids, which can speed etching as well as growth, though a step's values are a lone adatom's. Other atoms first have to leave theirs.", "simulation": "Our own mean-field rate equations, with 15 sites a nm² and nothing fitted to measurements, ran from the clean face for up to 100 cycles. Residues can go on building up for thousands, so even a growth that isn't marked as still changing may later fall, or stop. By-products never return, one with a metal, Si or B but no C or H leaves no faster than its vapour pressure in that functional allows (where it isn't also a reactant, and the calculated solids and 100 Pa of O2 can make it up; RPBE's is often many powers of ten above the others', and can give false etching), and the face keeps its structure. In a cycle, residues stay on top and block the face, and a solid that their chemical potentials favour is only noted. The precursor was also run by itself, on the steps that all its cycles on this face share, and once more with its metal's carbides, nitrides, oxides and phosphides free to grow and one atomic layer of the film within reach. Any carbon of its own can also become graphite, with no barrier, in a third such run, and in no other. In those three its own O, and its N except on a nitride, are crowded as its other fragments are. No other solid has a surface of its own, so the model can miss the growth of an oxide that ends a real window. The cycles ended sooner only where they repeated exactly, or were very slow to integrate. Any others are marked as still changing if their deposit varied by over 5% plus 0.005 atoms a nm² in the last 30, unless they swing. A swing's mean can depend on the time steps. The metal and each calculated compound of the film's two elements can grow, with no barrier to nucleation or to mixing, though a bare metal atom reaches a compound only through its pure solid, and one atomic layer of the earlier film can react in each cycle, or in the whole of a reactant's run by itself. Many windows rest on that depth. Bare foreign adatoms that are under 1e-20 a site name no solid, unless the face also holds islands of them, or bare carbon chains.", "crowding": "A fragment's binding weakens as in DFT's layers of it, or of one with the same two or more atoms other than H, and steeply beyond the densest, which a small cell can make too sharp for a large ligand. Any other, and NH3, is raised by the layer's spreading pressure times its van der Waals footprint, and if it's volatile by at most its binding. Any attraction in DFT's layers is left out, unless single atoms gather into islands. A gas with a calculated vapour pressure counts as volatile above 1e-4 Pa, a sharp switch that can itself start or stop the growth. Only this cycle's own layers lend their curves, so another cycle on this face may crowd the same fragment differently. A molecule that may lie on top of the layer takes almost no room, so one that evaporates slowly can pile up past a layer. A metal complex's saddle is raised as its reactants are, and any other by the mean of its two sides. There are no hydrogen bonds between unlike species, so NH3 and H2O are hindered too much. In 5678 of our rev-vdW-DF2 calculations of a fragment or a saddle in a layer of another, made after this rule was chosen, the mean rise was 0.52 eV, and 0.80 eV by this rule, whose mean error was 0.50 eV (77% of the rises' mean size). 40% of those layers were of O, CO, Cl or F, and 75% on pure metals. A full layer can jam, since a step's products need their whole size in it, which can give a false lack of growth. Growth can be very sensitive to those sizes: making one residue 7% smaller cut one cycle's a hundredfold, and giving fragments that differ only in H their own sizes, in place of one, moved some onsets by over 200 K, in several functionals alike. The model also assumes that H crowds only H, that bare metal atoms crowd only each other, that a co-reactant's own O, N, halogen, Si, B, Al or Zn species crowd only each other (but for O beside a halide or oxide precursor), and that all the rest crowd each other. In DFT's layers those groups do crowd each other. The assumption stands in for a real layer's defects and for reactions on top of it, so the groups' amounts can add up to more than a real face holds. One further run has a single group."}, "checks_against_measurements": ["This model missed our pass mark against published processes (70% of each outcome right, and temperatures within 50 K, better than guessing their median and 75% in order). So did an earlier version, whose cases guided its changes. It ran at its own doses, on flat faces, and is fitted to no case, but wasn't built blind to any. Growth counted, self-limited or not, at any temperature that the paper tried, unless one foreign solid stayed favoured. The figures are rev-vdW-DF2's. Its new cases are too few for a pass. Of 6 processes that grew the metal, it grew it in 3, but all of those are just old cases with one more dose. In 6 that grew an oxide or a nitride, it grew no metal, but nothing else either. For 7 precursors, its temperatures of decomposition were a mean 219 K from the published ones (42% of the absolute temperature; +162 K with its sign), or 120 K (23%; +40 K) if their carbon can become graphite, against 85 K for guessing their median. Many of the published ones are only upper bounds, and one is disputed. On the old cases, which are no test of the changes, it grew the metal in 19 of the 24 that did (RPBE in 4, and rev-vdW-DF2 in 2 if every adsorbate crowds every other), and wrongly in 3 of the 11 that didn't. It was off by 78 K (16%; +58 K) in 18 lowest reported temperatures of growth, against 47 K for guessing, and by 267 K (50%; +255 K) in 8 of decomposition, or 126 K (24%; +37 K) with graphite, against 86 K. Temperatures outside 50 to 650 °C count as those ends, and without graphite 9 of the 15 precursors didn't decompose below 650 °C. Most of the processes that grew the metal burn the ligands of Ru, Rh or Ir, and none confirms the model's growth from a chloride, or of a silicide or an aluminide.", "The model also missed our pass mark on published processes for Co, Cu, Ni, Pt, W and four nitrides, with no silicide or aluminide among them. They were listed beforehand, but the model was then changed after runs on closely related cycles, and a few weren't calculated. In rev-vdW-DF2 it grew the metal in 13 of 15 that did (7 if every adsorbate crowds every other, and 4 in RPBE), though two of those were only a Cu precursor's own decomposition. The count stayed at 13 until more of nitrogen's steps were added, which made it 14, but that came after these results had been seen, so the gain is no test. It grew the metal in just 2 of 12 more that had been set aside as poorer tests. It grew a conducting nitride in 2 of 10 that did, and only from 450 °C. Of 28 that gave an oxide, another nitride or nothing, it wrongly grew the conductor in 11 (4 with that crowding), and nothing in 14. With O₂ or O₃ as the only co-reactant, all 12 processes of Co, Cu, Ni and W really gave oxides, but it gave the metal in 7. It was off by a mean 122 K (23% of the absolute temperature; +89 K with its sign) in 11 lowest reported temperatures of growth, most of all on the nitrides, against 79 K for guessing their median. In 11 temperatures of decomposition, many only bounds and none on Cu or Ni, it was off by 264 K (51%; +264 K), or 135 K (26%; +84 K) with graphite, against 66 K. Those figures count as 650 °C the 2 that didn't grow below that, and the 7 that didn't decompose (1 with graphite).", "Against the tabulated enthalpies of 26 whole reactions of 12 precursors (halides, carbonyls and RuO₄), for each molecule of precursor, the mean absolute error was 1.57 eV (47% of the mean size) in rev-vdW-DF2, 1.59 (47%) in r²SCAN+rVV10, 1.94 (57%) in optB88-vdW and 1.76 (52%) in RPBE. Every one was too far uphill in every method, so the methods' spread doesn't show this error. VASP repeated three of them in all but RPBE, and was a further 0.05 to 0.36 eV uphill (2% to 13% of the error). In rev-vdW-DF2, 93 differences between them of over 0.3 eV (5.1 on average) were 15% off, and 95% had the right sign. So rev-vdW-DF2 missed our pass mark (0.5 eV and 15%). For 3 that burn two precursors' ligands, the mean absolute error was 5.53 eV (8.9% of the mean size) in rev-vdW-DF2, 4.46 (7.1%) in r²SCAN+rVV10, 5.67 (9.1%) in optB88-vdW and 4.88 (7.8%) in RPBE. So rev-vdW-DF2 missed our pass mark (the same).", "Against 15 barriers of small molecules on Ru, Rh, Ir and NiAl, derived from measurements (three are those of functionals that match molecular beams, one of them RPBE), the mean absolute error was 0.41 eV (46% of the mean size) in rev-vdW-DF2, 0.50 (55%) in r²SCAN+rVV10, 0.35 (39%) in optB88-vdW and 0.16 (18%) in RPBE. On average rev-vdW-DF2 put the 7 from the gas 0.56 eV (77%) too low, the 5 splittings on the surface 0.29 eV (31%) too low and the 3 recombinations 0.28 eV (22%) too high. In rev-vdW-DF2, 29 differences between them of over 0.2 eV (0.87 on average) were 58% off, and 86% had the right sign. So rev-vdW-DF2 missed our pass mark (0.2 eV and 25%, with differences under 50% off and 85% right in sign). RPBE met it. Trends between faces are barely tested. No measured case had a halogen, a precursor or a large ligand, or was on Mo or a silicide.", "Against 9 binding energies of H, O and small molecules on Ru, Rh and Ir, derived from measurements, the mean absolute error was 0.33 eV (29% of the mean size) in rev-vdW-DF2, 0.49 (43%) in r²SCAN+rVV10, 0.33 (29%) in optB88-vdW and 0.29 (25%) in RPBE. In rev-vdW-DF2, all of them were too strong. RPBE's error is mostly that of NH₃ and two alkanes, which it binds too weakly or not at all. In rev-vdW-DF2, 7 differences between them of over 0.2 eV (0.61 on average) were 25% off, and 100% had the right sign. So rev-vdW-DF2 missed our pass mark (0.2 eV and 25%, with differences under 50% off and 85% right in sign). Trends between faces are barely tested. No measured case had a halogen, a precursor or a large ligand, or was on Mo or a compound."], "this_network": {"fragments": 55, "steps": {"with a saddle": 98, "with no saddle on their lowest proposed path": 3, "with an estimated top": 16, "dropped, since a fragment of theirs falls apart by itself": 2, "left out for want of a value": 2}, "layers": 7, "left_out": ["TiNCl3* + H* → TiNCl2* + HCl*", "Ti(NH2)Cl* + H* → Ti(NH2)* + HCl*"]}, "how_steps_are_given": "Each functional's list is the reaction energy and the barrier (electronic, in eV), and log10 of the rate constant per second at 200, 300 and 400 °C. All are for the bare face, and count from reactants that lie apart, so crowding changes them. A rate is the constant times each reactant's coverage, and a landing's is for one site at its dose's pressure. The bonds and the prefactor are rev-vdW-DF2's, and the prefactor goes with the electronic barrier at 300 °C. The lists of fastest steps rank only scissions, chosen transfers and desorption, and not additions or most other reverse steps, which may be faster.", "cycle": {"simulation": "rev-vdW-DF2's at 475 °C", "outcome": "self-limited growth", "its last cycle's balance for each Ti atom, to two figures, without traces but with side reactions, which an endless supply of gas can make huge": "4.2 TiCl4(g) + 2.3e+07 N2H4(g) → TiN(s) + 3.2 TiCl3(g) + 91000 NHNH(g) + 1.5 H2(g) + 7.7e+06 N2(g) + 7.2 HCl(g) + 3.1e+07 NH3(g)", "route": "One closed route along that cycle's net flows, for one unit of TiN. Others run beside it, so its net reaction needn't be the balance.", "net": {"reaction": "TiCl4(g) + 7/4 N2H4(g) → TiN(s) + 3/4 N2(g) + 4 HCl(g) + NH3(g)", "electronic energy, and free energy at 200, 300 and 400 °C with each gas at 1 bar, in eV": {"rev-vdW-DF2": [-0.23, -2.55, -2.93, -3.31], "r²SCAN+rVV10": [-0.12, -2.44, -2.82, -3.2], "optB88-vdW": [-0.16, -2.48, -2.86, -3.24], "RPBE": [0.12, -2.2, -2.58, -2.96]}, "agreement": "The functionals agree on the sign at 300 °C, where they differ by up to 0.35 eV, or 13% of its mean size."}, "doses": [{"dose": "TiCl4", "sum": "TiCl4(g) → TiCl4*", "steps": [{"step": "TiCl4(g) → TiCl4*", "rev-vdW-DF2": [-3.84, 0.0, 3.8, 3.7, 3.7], "r²SCAN+rVV10": [-4.39, 0.0, 3.8, 3.7, 3.7], "optB88-vdW": [-4.0, 0.0, 3.8, 3.7, 3.7], "RPBE": [-2.08, 0.0, 3.8, 3.7, 3.7]}]}, {"dose": "N2H4", "sum": "TiCl4* + 7/4 N2H4(g) → TiN(s) + 3/4 N2(g) + 4 HCl(g) + NH3(g)", "steps": [{"step": "TiCl4* → TiCl3* + Cl*", "rev-vdW-DF2": [0.96, 1.23, 0.3, 2.6, 4.2], "r²SCAN+rVV10": [0.88, 1.3, -0.5, 1.9, 3.6], "optB88-vdW": [0.92, 1.2, 0.5, 2.8, 4.3], "RPBE": [0.67, 1.13, 1.3, 3.4, 4.9], "bonds_at_the_saddle": "Ti–Cl 3.87 Å", "log10_prefactor": 13.4}, {"step": "N2H4(g) → N2H4*", "times": "7/4", "rev-vdW-DF2": [-1.09, 0.0, 5.2, 5.1, 5.1], "r²SCAN+rVV10": [-1.19, 0.0, 5.2, 5.1, 5.1], "optB88-vdW": [-1.13, 0.0, 5.2, 5.1, 5.1], "RPBE": [-0.27, 0.0, 3.2, 2.9, 2.8]}, {"step": "N2H4* → NH2NH* + H*", "times": "7/4", "rev-vdW-DF2": [0.39, 0.71, 6.4, 7.4, 8.2], "r²SCAN+rVV10": [0.16, 0.67, 6.7, 7.7, 8.4], "optB88-vdW": [0.26, 0.73, 6.1, 7.2, 8.0], "RPBE": [0.3, 0.76, 5.8, 7.0, 7.8], "bonds_at_the_saddle": "N–H 1.45 Å", "log10_prefactor": 13.6}, {"step": "NH2NH* → NHNH* + H*", "times": "3/4", "rev-vdW-DF2": [0.51, 1.06, 2.6, 4.4, 5.6], "r²SCAN+rVV10": [0.44, 1.13, 2.0, 3.8, 5.1], "optB88-vdW": [0.43, 1.13, 1.9, 3.8, 5.1], "RPBE": [0.51, 1.18, 1.5, 3.4, 4.7], "bonds_at_the_saddle": "N–H 1.39 Å", "log10_prefactor": 13.7}, {"step": "NH2NH* → NH2* + NH*", "rev-vdW-DF2": [-0.65, 0.89, 4.9, 6.4, 7.5], "r²SCAN+rVV10": [-0.89, 0.86, 5.2, 6.7, 7.8], "optB88-vdW": [-0.81, 0.81, 5.8, 7.2, 8.2], "RPBE": [-0.97, 0.84, 5.4, 6.9, 7.9], "bonds_at_the_saddle": "N–N 1.97 Å", "log10_prefactor": 14.3}, {"step": "NHNH* → NHN* + H*", "times": "3/4", "rev-vdW-DF2": [0.93, 1.52, -1.9, 0.7, 2.5], "r²SCAN+rVV10": [0.83, 1.52, -2.0, 0.6, 2.5], "optB88-vdW": [0.84, 1.57, -2.5, 0.2, 2.1], "RPBE": [0.88, 1.58, -2.6, 0.1, 2.0], "bonds_at_the_saddle": "N–H 1.36 Å", "log10_prefactor": 14.0}, {"step": "NHN* → N2* + H*", "times": "3/4", "rev-vdW-DF2": [-0.43, 0.59, 8.0, 9.0, 9.7], "r²SCAN+rVV10": [-0.47, 0.68, 7.0, 8.1, 9.0], "optB88-vdW": [-0.49, 0.61, 7.8, 8.8, 9.5], "RPBE": [-0.68, 0.45, 9.4, 10.2, 10.7], "bonds_at_the_saddle": "N–H 1.10 Å", "log10_prefactor": 14.1}, {"step": "N2* → N2(g)", "times": "3/4", "rev-vdW-DF2": [0.47, 0.47, 10.4, 11.2, 11.6], "r²SCAN+rVV10": [0.54, 0.54, 9.7, 10.6, 11.1], "optB88-vdW": [0.52, 0.52, 9.9, 10.7, 11.3], "RPBE": [0.09, 0.09, 13.0, 13.1, 13.1], "log10_prefactor": 15.3}, {"step": "NH2* + NH* → NH3* + N*", "rev-vdW-DF2": [0.68, 0.83, 3.1, 4.5, 5.5], "r²SCAN+rVV10": [0.97, 1.08, 0.4, 2.3, 3.6], "optB88-vdW": [0.91, 1.07, 0.5, 2.4, 3.7], "RPBE": [1.06, 1.3, -1.9, 0.4, 2.0], "bonds_at_the_saddle": "N–H 1.23 Å, N–H 1.40 Å", "log10_prefactor": 11.8}, {"step": "TiCl3* + N* → TiNCl3*", "rev-vdW-DF2": [-2.44, 0.02, 12.1, 12.1, 12.1], "r²SCAN+rVV10": [-2.66, 0.1, 11.2, 11.4, 11.5], "optB88-vdW": [-2.57, 0.03, 12.0, 12.0, 12.0], "RPBE": [-2.46, 0.14, 10.8, 11.0, 11.2], "bonds_at_the_saddle": "Ti–N 2.63 Å", "log10_prefactor": 12.3}, {"step": "TiNCl3* → TiNCl2* + Cl*", "rev-vdW-DF2": [0.31, 0.66, 5.9, 7.1, 8.0], "r²SCAN+rVV10": [0.33, 0.72, 5.3, 6.6, 7.5], "optB88-vdW": [0.3, 0.65, 6.0, 7.2, 8.1], "RPBE": [0.06, 0.59, 6.6, 7.7, 8.5], "bonds_at_the_saddle": "Ti–Cl 3.78 Å", "log10_prefactor": 12.9}, {"step": "TiNCl2* → TiNCl* + Cl*", "rev-vdW-DF2": [1.22, 1.48, -2.8, -0.1, 1.9], "r²SCAN+rVV10": [1.09, 1.57, -3.8, -0.9, 1.1], "optB88-vdW": [1.17, 1.46, -2.6, 0.1, 2.0], "RPBE": [1.03, 1.44, -2.4, 0.3, 2.1], "bonds_at_the_saddle": "Ti–Cl 3.98 Å", "log10_prefactor": 12.9}, {"step": "TiNCl* → TiN* + Cl*", "rev-vdW-DF2": [1.05, 1.18, -0.2, 2.0, 3.5], "r²SCAN+rVV10": [1.22, 1.37, -2.2, 0.3, 2.1], "optB88-vdW": [1.04, 1.17, -0.1, 2.1, 3.6], "RPBE": [1.05, 1.24, -0.9, 1.4, 3.1], "bonds_at_the_saddle": "Ti–Cl 3.76 Å", "log10_prefactor": 12.4}, {"step": "TiN* → TiN(s), as at a kink, with no saddle by assumption", "reaction_energy_eV": {"rev-vdW-DF2": -4.02, "r²SCAN+rVV10": -4.18, "optB88-vdW": -3.94, "RPBE": -3.71}}, {"step": "NH3* → NH3(g)", "rev-vdW-DF2": [0.86, 0.86, 7.0, 8.4, 9.3], "r²SCAN+rVV10": [0.93, 0.93, 6.2, 7.7, 8.8], "optB88-vdW": [0.89, 0.89, 6.7, 8.1, 9.1], "RPBE": [0.37, 0.37, 12.2, 12.7, 13.0], "log10_prefactor": 15.9}, {"step": "Cl* + H* → HCl(g)", "times": "4", "note": "No minimum was found for HCl*, whose pieces stand for it.", "rev-vdW-DF2": [1.44, 1.44, -0.1, 2.5, 4.3], "r²SCAN+rVV10": [1.84, 1.84, -4.4, -1.0, 1.3], "optB88-vdW": [1.62, 1.62, -2.1, 0.9, 3.0], "RPBE": [1.11, 1.11, 3.4, 5.4, 6.8], "log10_prefactor": 15.2}]}]}, "competing_reactions": {"fastest_steps_of_each_reactant_and_ligand": {"TiCl4*": [{"step": "TiCl4* → TiCl3* + Cl*", "values": "as above"}, {"step": "TiCl4* + H* → TiCl3* + Cl* + H*", "note": "Its top is the highest of several saddles. No minimum was found for HCl*, whose pieces stand for it.", "rev-vdW-DF2": [0.96, 2.03, -8.0, -4.2, -1.5], "r²SCAN+rVV10": [0.88, 2.29, -10.8, -6.4, -3.4], "optB88-vdW": [0.92, 2.12, -9.0, -5.0, -2.2], "RPBE": [0.67, 1.82, -5.7, -2.3, 0.2], "bonds_at_the_saddle": "Ti–Cl 3.81 Å, Cl–H 1.33 Å", "log10_prefactor": 13.7}, {"step": "TiCl4* → TiCl4(g)", "rev-vdW-DF2": [3.84, 3.84, -21.9, -15.0, -10.1], "r²SCAN+rVV10": [4.39, 4.39, -27.7, -19.8, -14.2], "optB88-vdW": [4.0, 4.0, -23.6, -16.4, -11.3], "RPBE": [2.08, 2.08, -3.1, 0.5, 3.1], "log10_prefactor": 18.8}], "N2H4*": [{"step": "N2H4* → 2 NH2*", "rev-vdW-DF2": [-1.46, 0.41, 9.9, 10.5, 10.9], "r²SCAN+rVV10": [-1.8, 0.47, 9.2, 10.0, 10.5], "optB88-vdW": [-1.63, 0.35, 10.5, 11.0, 11.4], "RPBE": [-1.76, 0.4, 10.0, 10.6, 11.0], "bonds_at_the_saddle": "N–N 1.79 Å", "log10_prefactor": 14.1}, {"step": "N2H4* → N2H4(g)", "rev-vdW-DF2": [1.09, 1.09, 6.3, 8.1, 9.3], "r²SCAN+rVV10": [1.19, 1.19, 5.2, 7.2, 8.6], "optB88-vdW": [1.13, 1.13, 5.8, 7.7, 9.0], "RPBE": [0.27, 0.27, 13.0, 13.1, 13.1], "log10_prefactor": 17.7}, {"step": "N2H4* → NH2NH* + H*", "values": "as above"}]}, "the_precursor_alone": {"about": "One dose and purge of the precursor on the clean face at 400 °C, in rev-vdW-DF2's simulation.", "gases_given_off_less_taken_up_per_nm2": {"TiCl4(g)": -2.4, "TiCl3(g)": 0.038}, "left_on_each_nm2": {"TiCl4*": 2.4}, "one_of_its_routes": "TiCl4(g) → TiCl4*", "steps": [{"step": "TiCl4(g) → TiCl4*", "values": "as above"}]}, "by_thermodynamics": {"about": "Each reactant's most favourable overall reaction by itself or with the film, whatever its rate, among the calculated solids and this network's gases, by rev-vdW-DF2's free energy at 300 °C.", "TiCl4": "none", "N2H4": {"reaction": "N2H4(g) → 2 H2(g) + N2(g)", "electronic energy, and free energy at 200, 300 and 400 °C with each gas at 1 bar, in eV": {"rev-vdW-DF2": [-0.21, -1.88, -2.13, -2.38], "r²SCAN+rVV10": [-0.06, -1.73, -1.98, -2.23], "optB88-vdW": [-0.34, -2.0, -2.25, -2.51], "RPBE": [-0.4, -2.07, -2.32, -2.57]}, "agreement": "The functionals agree on the sign at 300 °C, where they differ by up to 0.34 eV, or 16% of its mean size."}}, "decomposition_in_the_gas": {"method": "Single points in Gaussian bases in our DFT code, on PBE0-D3(BJ) structures, for the single steps that a search with the learned potential OrbMol-v2 found likeliest. Saddles have transition-state theory's rates, and bonds that break without one a ceiling, from rejoining at every collision. The rates are for 10 Pa of the vapour in 100 Pa of N2, and are forward ones alone, so less is lost where the products rejoin. Surfaces, chains and routes of several steps aren't counted, and can be far faster. Against 5 measured rates of silanes' and aluminium alkyls' eliminations at high pressure, the rates were off by a mean factor of 18.1 in ωB97M-V, 19.8 in PBE0-D3(BJ) and 86.0 in r²SCAN-D4. As free-energy barriers, in ωB97M-V, 8 differences between them of over 0.2 eV (0.68 on average) were 29% off, and 100% had the right sign. So ωB97M-V missed our pass mark (tenfold, with differences under 50% off and 85% right in sign). No transition metal's rate was checked, nor the slowing at low pressure. These rates aren't in the simulation.", "TiCl4": {"fastest_at_400_°C": "TiCl4 → TiCl3 + Cl", "log10 of a ceiling on the calculated channels' forward rate per second at 200, 300 and 400 °C": {"ωB97M-V": [-22.1, -15.8, -11.4], "PBE0-D3(BJ)": [-23.9, -17.2, -12.6], "r²SCAN-D4": [-27.6, -20.2, -15.1], "ωB97M(2)": [-24.8, -17.9, -13.2], "CCSD(T)": [-24.4, -17.6, -13.0]}}, "N2H4": {"fastest_at_400_°C": "N2H4 → 2 NH2", "doubts": ["The total lacks N2H4 → NHNH + H2, which has no rate but may be faster."], "log10 of a ceiling on the calculated channels' forward rate per second at 200, 300 and 400 °C": {"ωB97M-V": [-16.7, -11.6, -8.0], "PBE0-D3(BJ)": [-16.1, -11.1, -7.6], "r²SCAN-D4": [-13.5, -9.0, -5.9], "ωB97M(2)": [-16.8, -11.7, -8.1], "CCSD(T)": [-15.6, -10.7, -7.3]}}}}, "simulated_growth": {"about": "Simulated every 25 °C. Growth is the metal's atoms a nm² in the last cycle, and counts from 0.15. It's unlimited, as in chemical vapour deposition, if it's over 30 or if a dose of the precursor by itself still deposits over a quarter as much after 200 to 1,900 s of it, on the shared steps, which lack any traps or routes that this cycle's add. That deposit may then still be changing, by tenfold or more. What one reactant deposits otherwise is named at about that share, and etching is a net loss of the metal. Such rates assume an endless supply of gas. Self-limited growth needn't be saturated, since the cycle may clear the residues that stop a reactant by itself. A window is where growth is self-limited, the metal's share of the deposit is within 9 at.% of the film's, the precursor doesn't go on depositing with its residues, and no foreign solid is named. One is named only if it's favoured at the end of every dose (in unlimited growth, of the precursor's), among the elements and the incomplete set of compounds, nearly all binary, that were calculated. The face also has to hold over one atom a nm² of each of its foreign elements, even if only in whole ligands, so a solid may be favoured within a window too. Of several, the one that gains most for each of its atoms is named, though another may be more stable. All four functionals put every checked deposition from a halide, a carbonyl or RuO4 too far uphill, by about half of its enthalpy's mean size, so a lack of growth, or etching, may be false even where they agree.", "doubt": "On a nitride the model has only some of the states through which a real cycle may run, and the metal has to lose its halogens and organic ligands before it joins the film. That can decide the outcome, so a lack of growth may be false. Whether the film grows up to 400 °C in rev-vdW-DF2 is reversed if a metal atom can join or leave the film with one halogen, as at a kink.", "rev-vdW-DF2": {"outcomes": {"50 to 450 °C": "no growth of TiN", "475 to 600 °C": "self-limited growth", "625 to 650 °C": "no growth of TiN"}, "°C": [100, 150, 200, 250, 300, 350, 400], "Ti in a cycle": [0, 0, 0, 0, 0, 0, 0], "N in a cycle": [0, 0, 0, 0, 0, 0, 0], "Ti from the precursor alone": [0, 0, 0, 0, 0, 0, 0], "at_400_°C_where_the_cycles_give_no_growth": {"left_on_each_nm2": {"TiNCl3*": 1.4, "Ti(NH)Cl3*": 0.67, "TiNCl2*": 0.42}, "most_limiting_step": "TiNCl* → TiN* + Cl*, in the dose and purge of N2H4. Its barrier on the bare face is 1.18 eV. Made ten times faster both ways, it raises the growth a few cycles later from 0.00035 to 0.0034, the most of 42 tried that pile up no residue. Over the last 20 of 200 more cycles the mean growth is 0.0034 with that haste, and 0.00035 without."}}, "r²SCAN+rVV10": {"outcomes": {"50 to 550 °C": "no growth of TiN", "575 to 600 °C": "self-limited growth", "625 to 650 °C": "no growth of TiN"}, "°C": [100, 150, 200, 250, 300, 350, 400], "Ti in a cycle": [0, 0, 0, 0, 0, 0, 0], "N in a cycle": [0, 0, 0, 0, 0, 0, 0], "Ti from the precursor alone": [0, 0, 0, 0, 0, 0, 0], "at_400_°C_where_the_cycles_give_no_growth": {"left_on_each_nm2": {"TiNCl3*": 2.5, "TiNCl2*": 0.082}, "most_limiting_step": "Cl* + H* → HCl(g), in the dose and purge of N2H4. Its barrier on the bare face is 1.84 eV. Made ten times faster both ways, it raises the growth a few cycles later from 3.3e-06 to 1e-05, the most of 43 tried that pile up no residue. Over the last 20 of 200 more cycles the mean growth is 1e-05 with that haste, and 3.4e-06 without."}}, "optB88-vdW": {"outcomes": {"50 to 475 °C": "no growth of TiN", "500 to 600 °C": "self-limited growth", "625 to 650 °C": "no growth of TiN"}, "°C": [100, 150, 200, 250, 300, 350, 400], "Ti in a cycle": [0, 0, 0, 0, 0, 0, 0], "N in a cycle": [0, 0, 0, 0, 0, 0, 0], "Ti from the precursor alone": [0, 0, 0, 0, 0, 0, 0], "at_400_°C_where_the_cycles_give_no_growth": {"left_on_each_nm2": {"TiNCl3*": 2.2, "TiNCl2*": 0.24, "Cl*": 0.057}, "most_limiting_step": "TiNCl* → TiN* + Cl*, in the dose and purge of N2H4. Its barrier on the bare face is 1.17 eV. Made ten times faster both ways, it raises the growth a few cycles later from 0.00016 to 0.0016, the most of 41 tried that pile up no residue. Over the last 20 of 200 more cycles the mean growth is 0.0015 with that haste, and 0.00016 without."}}, "RPBE": {"outcomes": {"50 to 650 °C": "no growth of TiN"}, "°C": [100, 150, 200, 250, 300, 350, 400], "Ti in a cycle": [0, 0, 0, 0, 0, 0, 0], "N in a cycle": [0, 0, 0, 0, 0, 0, 0], "Ti from the precursor alone": [0, 0, 0, 0, 0, 0, 0], "at_400_°C_where_the_cycles_give_no_growth": {"left_on_each_nm2": {"Cl*": 0.76, "TiNCl2*": 0.5, "NH*": 0.15}, "most_limiting_step": "None was confirmed. Making NH* + N* → NHN* ten times faster both ways raises the growth a few cycles later from 0.003 to 0.025, the most of 5 tried that pile up no residue, but that gain fades. Over the last 20 of 200 more cycles the mean growth is 0.0048 with that haste, and 0.0046 without. No other step was followed so long."}}, "rev-vdW-DF2, if every adsorbate crowds every other": {"50 to 425 °C": "no growth of TiN", "450 to 600 °C": "self-limited growth", "625 to 650 °C": "no growth of TiN"}, "rev-vdW-DF2, if a metal atom can join or leave the film with one halogen, as at a kink": {"50 to 300 °C": "no growth of TiN", "325 to 600 °C": "self-limited growth", "625 to 650 °C": "no growth of TiN"}}, "one_simulated_cycle": {"about": "Cycle 8 of rev-vdW-DF2's simulation at 475 °C, on each nm². Only the largest amounts are given.", "doses": [{"dose": "TiCl4", "gases_given_off_less_taken_up": {"TiCl4(g)": -1.4, "TiCl3(g)": 1.1, "HCl(g)": 0.042}, "left_after_its_purge": {"TiNCl3*": 2.1, "TiCl4*": 0.34, "Cl*": 0.19}, "change_in_solids": {}}, {"dose": "N2H4", "gases_given_off_less_taken_up": {"NH3(g)": 10000000, "N2H4(g)": -7700000, "N2(g)": 2600000, "NHNH(g)": 30000, "HCl(g)": 2.4, "H2(g)": 0.51}, "left_after_its_purge": {"TiNCl3*": 1.1, "TiNCl2*": 0.93, "Cl*": 0.074}, "change_in_solids": {"TiN(s)": 0.33}}]}, "simulated_window_up_to_400_°C": {"rev-vdW-DF2": "none", "r²SCAN+rVV10": "none", "optB88-vdW": "none", "RPBE": "none", "agreement": "No functional has one.", "rev-vdW-DF2, if every adsorbate crowds every other": "none", "rev-vdW-DF2, if the steps whose tops weren't found have no barrier": "none", "rev-vdW-DF2, if a metal atom can join or leave the film with one halogen, as at a kink": "325 to 400 °C"}}